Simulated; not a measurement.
{"formula": "Y2Ag2US6", "space_group": "C2/m", "property": "magnetic ground state among collinear orders", "method": {"name": "r²SCAN", "program": "dft", "known_error": "On compounds of Ce, Yb and the actinides in our tests, it told rightly whether a magnet has a net moment or is an antiferromagnet in 29 of 41, and gave moments to 30 of 43 that have no magnetic order. Its competing phases and elements may have used any of our builds. Put on one zero, their energies agreed within 0.13 meV per atom in nine of ten, but about one magnetic run in fifty ended in another state."}, "notes": ["The moments are spins alone, and a site's is that within a sphere whose radius is about 0.4 of its atom's shortest bond.", "The values with spin–orbit coupling rest on a further run, with no atom moved and the spins started along c. All the others leave it out. A small change in an actinide's spin doesn't show that the coupling matters little.", "A partly filled 5f shell has several states in r²SCAN, and a calculation can end in one that is up to 0.1 eV per atom above the lowest, with another gap and another ranking of the magnetic orders. An order of the 5f electrons can distort a crystal far more here than it really does: in our tests it strained a cubic one by 3.5%.", "The moments on uranium are the spins alone, without the orbital moment, which opposes the spin and is usually as large or larger. The real moments on uranium, and their order, may be quite different, or they may vanish.", "r²SCAN puts the filled 5f levels of uranium too high and the empty ones too low, so the real gap may be much wider than r²SCAN's."], "caution": "Some of these results are doubtful; see the notes after them.", "values": {"magnetic_order": "ferromagnetic", "kind_of_order_is_decided_in_this_method": false, "net_moment_μB_per_formula_unit": 2.0, "magnetisation_T": 0.084, "site_moments_μB": {"U": 1.91}, "with_spin_orbit": {"sizes_of_spin_moments_μB": {"U": 1.78}, "net_spin_moment_μB_per_formula_unit": 1.89}, "without_it_on_the_same_k_points": {"sizes_of_spin_moments_μB": {"U": 1.91}, "net_spin_moment_μB_per_formula_unit": 2.0}, "list_of_orders": [{"order": "spins opposed in all of the U–U pairs at 6.53 Å and half at 7.00 Å", "energy_meV_per_magnetic_atom": -1.6}, {"order": "spins opposed in none of the U–U pairs at 6.53 Å and half at 7.00 Å", "energy_meV_per_magnetic_atom": -1.4}, {"order": "spins opposed in all of the U–U pairs at 6.53 Å and none at 7.00 Å", "energy_meV_per_magnetic_atom": -1.2}, {"order": "spins opposed in none of the U–U pairs at 6.53 Å and all at 7.00 Å", "energy_meV_per_magnetic_atom": -0.7}, {"order": "parallel spins", "energy_meV_per_magnetic_atom": 0}]}, "structure": {"cell": {"a": 7.014, "b": 12.112, "c": 6.529, "beta": 85.15}, "sites": [["Ag", "4i", -0.2258, 0, 0.0576], ["Y", "4h", 0, 0.3305, 0.5], ["U", "2c", 0, 0, 0.5], ["S", "4i", 0.3558, 0, 0.281], ["S", "8j", 0.1488, 0.1639, 0.7211]], "relaxed_in": "r²SCAN", "starting_structure": "a calculated one from the Alexandria database"}, "ground_state": {"method": "r²SCAN", "program": "dft", "energy_above_hull_meV_per_atom": 18}, "notes_on_the_results": {"notes": ["By their coarse meshes of k-points, the list's energies can be several meV off.", "The magnetic order is undecided, since the lowest states are too close to rank with confidence. One of them has opposed spins and no net moment, and the values are for another.", "No state is clearly lower than this one, of those found from 18 collinear starts. The list's distances and energies, per U, are from rougher runs with fewer k-points, on one structure close to the final one. In the rougher runs, an opposed order at −1.4 meV per U has a gap in r²SCAN that is 0.16 eV wider than parallel spins'. With the full k-points, and relaxed, the order that promised the most (at −1.6 in the rougher runs) lies 0.7 meV per U below this state. The list leaves out further states, from −0.3 up.", "The states in the list of orders may have different fillings of the f orbitals, and much of their differences in energy may not be a coupling of the spins.", "Parallel spins gain 143 meV per U by a distortion that changes the crystal's symmetry, to which an opposed order led. Much of that gain may come from another filling of the f orbitals, and not from the atoms' moves."]}}